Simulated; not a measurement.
{"formula": "AgAu7Al2", "space_group": "I4/mmm", "property": "optical response and colour of a metal", "method": {"name": "r²SCAN", "program": "dft", "known_error": "In our tests on 21 metals, its reflectance near 633 nm missed the measured one by 4 percentage points in the median, but by 19 to 28 in copper, TiN and AuAl₂, and in an earlier test by 38 in VN."}, "notes": ["The spectrum is that of independent particles, without local fields or spin–orbit coupling. The free electrons' damping isn't calculated, but taken as 0.1 eV. The transitions between bands are smeared by 0.1 eV, and their lifetimes, which would smooth peaks and dips, are left out.", "A reflectance is a flat surface's at normal incidence, and the colour is that of its mirror reflection in daylight. They and ε are means over polarisations. The film is free-standing and has that mean ε, and the sunlight is AM1.5G. The sphere is far smaller than the wavelength, and a value for a range is a mean over photon energy.", "r²SCAN puts the filled d bands of Au too high, so any transitions from them begin too low, in a true metal by some tenths of an eV.", "The lowest plasmon is taken as the first energy at which ε₁ rises through zero with an ε₂ under 2, or under 5 if that zero is sharp."], "values": {"unscreened_plasma_energy_of_free_electrons_eV": 7.17, "polarisation_of_plasmon_and_onset": "none, as they are those of the mean ε", "lowest_plasmon_eV": null, "interband_onset_eV": null, "reflectance_percent": {"450 nm": 66, "550 nm": 83, "633 nm": 87, "650 nm": 88}, "permittivity_at_633_nm": {"ε1": -21, "ε2": 7.3}, "interband_ε2": {"0.5 eV": 95, "0.75 eV": 74, "1 eV": 50, "1.25 eV": 30, "1.5 eV": 16, "2 eV": 6.4, "3 eV": 6.1, "5 eV": 4.0}, "plasmonic_quality_−ε1/ε2_at_633_nm": 2.9, "colour_CIELAB": {"L*": 93, "a*": -2, "b*": 12, "C*": 12}, "sunlight_absorbed_by_an_opaque_piece_percent": 17, "daylight_through_a_10_nm_film_percent": 38, "width_of_hyperbolic_range_eV": 0.0, "absorption_of_a_small_sphere_in_water_um2_per_um3": {"400 to 700 nm": 23, "700 to 1350 nm": 1.4}, "mean_interband_ε2_from_800_to_2500_nm": 51}, "structure": {"cell": {"a": 4.254, "c": 19.924}, "sites": [["Ag", "2a", 0, 0, 0], ["Au", "2b", 0, 0, 0.5], ["Au", "4d", 0, 0.5, 0.25], ["Au", "8g", 0, 0.5, 0.1004], ["Al", "4e", 0, 0, 0.3262]], "relaxed_in": "r²SCAN", "starting_structure": "a calculated one from the Alexandria database"}, "ground_state": {"method": "r²SCAN", "program": "dft", "energy_above_hull_meV_per_atom": 8, "magnetic_order": "none"}, "notes_on_the_results": {"notes": ["The free electrons' plasma energy is 7.17 eV (7.2 across c and 7.1 along c). The mean ε₁ first rises through zero at 7.19 eV, but with an ε₂ of 3.1 that is too damped to count as a plasmon. With such a loss a zero counts only if its width is under a fifth of its energy, and this one's is more than that energy. The mean ε has no plasmon up to 21 eV.", "Up to 8 eV, the mean ε₂ of the transitions between bands has a local peak of 6.2 at 3.1 eV. It is already over 1 at 0.3 eV, the lowest energy that is looked at, so no onset is given.", "The absorption of a small sphere of it in water has no strong, clear peak between 0.5 and 5 eV, but rises to 93 μm² per μm³ by 5 eV. The sphere's plasmon needs ε₁ near −3.5 and a small ε₂.", "From 7.06 eV to 7.30 eV, ε₁ is negative for one polarisation and positive for another, and that is the widest of several such stretches. But to count as hyperbolic it has to be larger in size than ε₂ in both, and no such range is 0.05 eV wide. Within that stretch it comes nearest at 7.13 eV, where ε is −0.09 + 3.2i across c and 0.08 + 3.0i along c."]}, "run_times": {"this_property": ["r²SCAN single point with independent-particle optics (10 atoms, 400 k-points, 54 empty bands): 14 min on 4 vCPUs (AMD EPYC)."]}}